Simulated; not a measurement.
{"formula": "Ca2Au3Ga2", "space_group": "C2/m", "property": "Mössbauer parameters", "of": {"nucleus": "197Au"}, "method": {"name": "r²SCAN", "program": "dft", "known_error": "Those of linear gold(I) were 11 to 38% too small, and those of square-planar gold(III) up to 1.9 mm/s off, most of all where the measured one is near zero."}, "notes": ["Spin–orbit coupling is left out, which can move the gradients at and beside Au. In our tests it moved some heavy elements' by next to nothing, and Bi's in Bi₂Se₃ by over half.", "Where the asymmetry is near 1, the signs and Vzz's axis say little.", "The line was fitted to shifts from −1.47 to +2.45 mm/s, so one outside that range may be further off."], "structure": {"cell": {"a": 10.923, "b": 4.091, "c": 7.25, "beta": 115.61}, "sites": [["Ca", "4i", 0.3709, 0, 0.2343], ["Au", "2a", 0, 0, 0], ["Au", "4i", 0.1162, 0, 0.4378], ["Ga", "4i", 0.3452, 0, 0.7727]], "relaxed_in": "r²SCAN", "starting_structure": "a calculated one from the Alexandria database"}, "values": {"sites": {"Au1": {"isomer_shift_mm_per_s": null, "quadrupole_splitting_mm_per_s": 2.61, "Vzz_1e21_V_per_m2": 21.5, "asymmetry": 0.95, "Vzz_axis": "at 75° to its shortest bond (to Ga)"}, "Au2": {"isomer_shift_mm_per_s": null, "quadrupole_splitting_mm_per_s": -1.52, "Vzz_1e21_V_per_m2": -14.2, "asymmetry": 0.19, "Vzz_axis": "towards a neighbouring Au"}}}, "ground_state": {"method": "r²SCAN", "program": "dft", "energy_above_hull_meV_per_atom": 89, "magnetic_order": "none"}, "notes_on_the_results": {"notes": ["The parameters are for atoms at rest. Velocities are for the γ ray of 77.3 keV. The splitting has the sign of eQVzz, for the ground level's tabulated quadrupole moment Q of +547 mb (Stone, IAEA, INDC(NDS)-0833, 2021). A site's number counts its element's sites in the structure's order.", "At Au1 the isomer shift comes out as +3.07 mm/s.", "At Au2 the isomer shift comes out as +3.86 mm/s.", "By Löwdin's projections in the DFT code, Au1's d orbitals hold 9.61 electrons, and dxy + dx²−y² − (dxz + dyz)/2 − dz² is −0.08, with z along the axis of Vzz; Au2's d orbitals hold 9.63 electrons, and dxy + dx²−y² − (dxz + dyz)/2 − dz² is +0.04, with z along the axis of Vzz. These counts move charge from anions to cations, so they compare only between sites with like neighbours, and to about 0.03 electron. A positive imbalance makes Vzz more positive, but uneven p orbitals, which aren't counted, often outweigh it.", "The isomer shift is against a source in Pt, from the density at the nucleus by a straight line that is fitted to the measured shifts of 12 sites. It misses those by nearly a fifth of their range, so the shift isn't given as a value.", "The remaining notes are on the crystal's structure and ground state.", "Another structure of this formula, one from Alexandria in space group Cmcm, lies 72 meV per atom below the crystal."]}, "run_times": {"this_property": ["r²SCAN single point with electric field gradients (7 atoms, 2,800 k-points): 38 s on 16 vCPUs (Intel Xeon).", "r²SCAN single point with electric field gradients on a coarser k-mesh as a check (7 atoms, 1,323 k-points): 66 s on 4 vCPUs (Intel Xeon).", "r²SCAN single point (7 atoms, 672 k-points): 12 s on 16 vCPUs (Intel Xeon).", "Together these used 18 vCPU-minutes."]}}